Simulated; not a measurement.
{"formula": "SrRh6SiBi3", "space_group": "P-6m2", "property": "orbital make-up of the electronic states", "method": {"name": "r²SCAN, with Löwdin's projections of the states", "program": "our DFT code", "known_error": "In our tests on 61 crystals, our DFT code and VASP agreed within 0.05 eV on a centre and 1 point on a share nine times in ten, but another choice of orbitals often changes a share by 10 to 60% of itself, and typically moves a centre by 0.1 eV, or by 0.3 for an early metal's d and 0.7 for a metal's p."}, "notes": ["Our DFT code projects the states on free atoms' orbitals, made orthogonal by Löwdin's method, and our own script averages over energy, so counts and shares are approximate.", "A shell's centre is the mean energy of the middle 80% of its filled states, over all its element's atoms, and its marks are the means around their 10% and 90% points. Its count includes its share of the bonds, so a formally empty shell has one too.", "Energies are from the Fermi level, and states are counted down to −12 eV, or −17 for Si 3p, Bi 6s and Bi 6p. A shell may have gaps between its marks, so its centre is a mean and needn't be a level. Weight in a distant band can pull a mark far out, and the centre too.", "Densities of states are of both spins, and are converged to about 5%, except beside narrow peaks and in dips. Those at the Fermi level are averaged over about 0.1 eV, so beside a steep edge they take in its tail.", "The rest of the states lies in shells that aren't named, such as most elements' outer s, or in no orbital, as between the atoms. Most metals' empty p shells aren't projected on, so their neighbours' counts and shares take in part of that weight.", "The empty d shell of Sr is projected on for the shares, and not for the counts.", "The d shell of Sr is wide enough to take in part of the neighbours' states, so its weight at the Fermi level can be too high.", "These states are calculated without spin–orbit coupling, which would split Bi 6p."], "values": {"filled_shells": {"Rh 4d": {"electrons_per_atom": 8.5, "centre_eV": -2.56, "lower_mark_eV": -4.8, "upper_mark_eV": -1.0}, "Si 3p": {"electrons_per_atom": 2.6, "centre_eV": -4.58, "lower_mark_eV": -6.0, "upper_mark_eV": -1.9}, "Bi 6s": {"electrons_per_atom": 1.7, "centre_eV": -11.93, "lower_mark_eV": -13.1, "upper_mark_eV": -7.7}, "Bi 6p": {"electrons_per_atom": 3.3, "centre_eV": -3.97, "lower_mark_eV": -5.9, "upper_mark_eV": -1.3}}, "states_at_the_fermi_level_per_eV_per_atom": 0.34, "mean_states_per_eV_per_atom_in_ranges_from_the_fermi_level": {"−1.5 to 0 eV": 0.85, "−0.3 to 0 eV": 0.33, "0 to 0.3 eV": 0.57, "0 to 1.5 eV": 0.53}, "shares_at_the_fermi_level_percent": {"Rh 4d": 68, "Bi 6p": 17, "Sr 4d": 4, "Si 3p": 4, "Bi 6s": 2, "the rest": 6}, "states_at_the_fermi_level_per_eV_per_atom_of_its_element": {"Sr 4d": 0.14, "Rh 4d": 0.43, "Si 3p": 0.13, "Bi 6s": 0.03, "Bi 6p": 0.21}}, "structure": {"cell": {"a": 7.675, "c": 3.991}, "sites": [["Sr", "1a", 0, 0, 0], ["Rh", "3j", 0.5168, 0.4832, 0], ["Rh", "3k", 0.215, 0.785, 0.5], ["Si", "1c", "1/3", "2/3", 0], ["Bi", "3k", 0.8094, 0.1906, 0.5]], "relaxed_in": "r²SCAN", "starting_structure": "a calculated one from the Open Quantum Materials Database"}, "ground_state": {"method": "r²SCAN", "program": "our DFT code", "energy_above_hull_meV_per_atom": 34, "magnetic_order": "none"}, "notes_on_the_results": {"notes": ["Within 1.5 eV of the Fermi level the density of states, per eV and atom and averaged over about 0.1 eV, is highest (2.32) at the lower end of that range. Within 1.5 eV of the Fermi level it is lowest (0.30) at −0.10 eV."]}, "run_times": {"this_property": ["Our DFT code, r²SCAN single point with density of states, 2 runs (11 atoms, 324 k-points, 1,700-point k-mesh for the density of states): 33 to 38 s each on 16 vCPUs (AMD EPYC).", "Of these, the runs added for the analysis of the shells (methods run: r²SCAN) used 10 vCPU-minutes.", "Of these, the runs added for the analysis of the Fermi level (methods run: r²SCAN) used 8.8 vCPU-minutes.", "A calculation may also rest on runs that weren't added for it."]}}